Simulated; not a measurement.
{"formula": "Ba3InGa", "space_group": "Cmcm", "property": "Bader charges", "method": {"name": "r²SCAN+rVV10, with Bader's analysis of the density", "program": "our DFT code", "known_error": "In our tests on over 100 crystals, our DFT code's and VASP's mean charges of an element differed by 0.01 e in the median, and by about 0.3 e at most, in perchlorates, where our DFT code's match a calculation with all the electrons."}, "notes": ["Sites are numbered by element in the order of the structure's list, and are given only where an element's atoms differ by 0.05 e or more.", "A Bader charge is not an oxidation state: in a salt it's usually smaller, and in an alloy it also counts how the atoms share the space.", "Our own script averages the atoms' charges, and gives any maximum of the density on a bond between two like atoms of a non-metal or metalloid to those atoms."], "caution": "Some of these results are doubtful; see the notes after them.", "structure": {"cell": {"a": 5.928, "b": 23.748, "c": 5.909}, "sites": [["Ba", "4c", 0, 0.0811, 0.25], ["Ba", "4c", 0, 0.2501, 0.25], ["Ba", "4c", 0, 0.4192, 0.25], ["In", "4c", 0, 0.6634, 0.25], ["Ga", "4c", 0, 0.8377, 0.25]], "relaxed_in": "r²SCAN+rVV10", "starting_structure": "a calculated one from the Alexandria database"}, "values": {"mean_charges_e": null}, "ground_state": {"method": "r²SCAN+rVV10", "program": "our DFT code", "energy_above_hull_meV_per_atom": 78, "magnetic_order": "antiferromagnetic"}, "notes_on_the_results": {"notes": ["A run for this analysis departs from the ground state's: a moment differs by 0.35 μB. So one of the two isn't converged, or they are in different states. For that reason its figures, which follow, don't count as the crystal's values.", "Bader charges, in e, as each element's mean: Ba +0.91, In −1.40 and Ga −1.35.", "Where an element's atoms differ, their charges by site are: Ba1 +0.82, Ba2 +1.10 and Ba3 +0.83.", "The atoms' regions have mean volumes, in Å³, of: Ba 38.2, In 48.7 and Ga 44.7.", "The remaining notes are on the crystal's structure and ground state.", "DFT often gives a metal weak moments that the real one lacks, so this one's may not be real."]}, "run_times": {"this_property": ["Our DFT code, r²SCAN+rVV10 single point with Bader charges, 2 runs (20 atoms, 140 k-points, spin-polarised): 3.6 to 4.2 min each on 16 vCPUs."]}}